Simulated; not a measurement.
{"formula": "Ti3FeCo4", "space_group": "P4/mmm", "property": "magnetic ground state among collinear orders", "method": {"name": "r²SCAN", "program": "dft", "known_error": "On metals of V to Ni other than oxides and halides in our tests, it told rightly whether a magnet has a net moment or is an antiferromagnet in 82 of 96, made strong magnets' net moments 14% too large on average, and gave moments to 13 of 22 that have no magnetic order. Its competing phases and elements may have used any of our builds. Put on one zero, their energies agreed within 0.13 meV per atom in nine of ten, but about one magnetic run in fifty ended in another state."}, "notes": ["The moments are spins alone, and a site's is that within a sphere whose radius is about 0.4 of its atom's shortest bond.", "A label such as Ti1 counts that element's sites, in the structure's order.", "The polarisation is averaged over about 0.1 eV.", "Moments that are too large can reverse the polarisation's sign, as they do in iron.", "r²SCAN puts the magnetic metals Cr, Fe and Co too low in energy beside many of their compounds, so one that has been made can seem unstable, most of all where that element is among its competing phases.", "In our tests r²SCAN made most magnetic metals' net moments too large, a few by over half. A weak moment can be several times too large, and even a large one may not be real."], "caution": "Some of these results are doubtful; see the notes after them.", "structure": {"cell": {"a": 2.958, "c": 11.766}, "sites": [["Ti", "1a", 0, 0, 0], ["Ti", "2g", 0, 0, 0.2558], ["Fe", "1b", 0, 0, 0.5], ["Co", "2h", 0.5, 0.5, 0.1284], ["Co", "2h", 0.5, 0.5, 0.3841]], "relaxed_in": "r²SCAN", "starting_structure": "a calculated one from the Alexandria database"}, "values": {"magnetic_order": "ferromagnetic", "kind_of_order_is_decided_in_this_method": true, "net_moment_μB_per_formula_unit": 7.41, "magnetisation_T": 0.84, "site_moments_μB": {"Ti1": -0.28, "Ti2": -0.31, "Fe": 3.16, "Co1": 1.41, "Co2": 1.67}, "spin_polarisation_at_fermi_level_percent": 56, "list_of_orders": [{"order": "parallel spins", "energy_meV_per_magnetic_atom": 0}, {"order": "spins opposed in none of the Co2–Fe pairs at 2.50 Å, none of the Co1–Co2 pairs at 3.01 Å and all of the Co1–Co1 pairs at 3.02 Å", "energy_meV_per_magnetic_atom": 17.6}, {"order": "spins opposed in none of the Co2–Fe pairs at 2.50 Å, all of the Co1–Co2 pairs at 3.01 Å and none of the Co1–Co1 pairs at 3.02 Å", "energy_meV_per_magnetic_atom": 33}]}, "ground_state": {"method": "r²SCAN", "program": "dft", "energy_above_hull_meV_per_atom": 9}, "notes_on_the_results": {"notes": ["By their coarse meshes of k-points, the list's energies can be several meV off.", "The opposed moments on Ti are too small to count in the order's name, and over 0.5 μB they would make it ferrimagnetic.", "This is the lowest state found from 27 collinear starts. The list's distances and energies, per Fe or Co atom, are from rougher runs with fewer k-points, on the structure relaxed from parallel spins. With the two compared states relaxed and with the full k-points, the best other state lies 15.5 meV per Fe or Co atom higher. The list leaves out further states, from +60 up."]}}